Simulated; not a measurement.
{"material": "amorphous Si₈₁B₁₉ oxynitride with 6% N", "nominal_atomic_percent": {"B": 6.67, "N": 3.89, "O": 61.01, "Si": 28.43}, "how_its_cells_were_made": "The learned potential PET-MAD-S 1.6 cooled 6 melts of about 98 atoms (starting temperature 4400 to 4500 K) at 120 K/ps, with its pressure corrected to DFT's, to 45% of their starting temperature, and then to 300 K in a few ps. VASP, in r²SCAN+rVV10 without spin, then relaxed each glass's atoms and volume at 0 K. Springs kept the hot anions from pairing. So fast a quench leaves more disorder than a real glass has, and the composition may really crystallise or unmix.", "caution": "Some of these results are doubtful; see the notes after them.", "cell": "Number 5 of 6. One cell's values scatter about the glass's.", "atoms_in_the_cell": {"B": 8, "N": 4, "O": 62, "Si": 28}, "structure": {"method": "A learned potential's quench, last relaxed in r²SCAN+rVV10 by our DFT code.", "cubic_cell_side_angstrom": 11.438, "positions_angstrom": {"B": [[7.48, 4.66, 7.1], [1.93, 6.33, 0.05], [11.08, 1.25, 10.63], [10.33, 4.22, 2.39], [10.96, 4.98, 4.49], [4.57, 5.29, 5.8], [8.21, 1.05, 9.16], [1.47, 6.33, 7.9]], "N": [[1.13, 7.29, 6.83], [3.43, 0.1, 9.7], [4.09, 4.82, 6.89], [8.0, 11.14, 8.9]], "O": [[10.46, 2.46, 10.76], [3.91, 3.12, 0.5], [5.12, 6.58, 8.68], [7.98, 1.67, 10.39], [10.17, 6.48, 10.81], [5.99, 6.38, 2.45], [3.64, 8.7, 9.82], [7.57, 8.58, 7.72], [8.05, 6.57, 9.32], [7.25, 10.63, 4.28], [6.36, 9.42, 2.05], [1.65, 9.96, 6.16], [6.5, 4.31, 8.0], [8.65, 8.67, 3.1], [8.27, 3.75, 6.48], [10.43, 0.09, 11.03], [4.36, 4.18, 9.56], [7.65, 6.01, 6.81], [3.9, 7.69, 3.59], [1.61, 7.58, 11.0], [7.53, 1.24, 5.93], [9.84, 7.28, 7.48], [9.78, 1.36, 3.31], [8.76, 1.9, 8.21], [1.36, 9.13, 8.71], [8.63, 2.75, 1.28], [2.33, 1.05, 0.74], [5.42, 10.22, 11.14], [8.42, 0.19, 1.4], [7.79, 6.42, 0.48], [11.43, 11.22, 4.65], [2.54, 6.45, 8.74], [1.62, 10.19, 11.12], [0.63, 2.23, 4.35], [5.24, 0.93, 4.87], [4.38, 10.27, 3.72], [1.9, 9.53, 3.55], [10.57, 10.22, 1.99], [5.51, 7.69, 0.25], [3.13, 5.7, 11.35], [10.05, 1.79, 5.9], [11.34, 3.36, 2.1], [0.94, 5.72, 0.76], [3.47, 8.39, 7.28], [2.44, 3.1, 2.6], [10.72, 7.53, 1.81], [5.14, 5.74, 4.74], [9.05, 9.25, 0.46], [2.59, 0.43, 4.56], [5.61, 5.04, 0.23], [6.41, 8.12, 4.35], [0.41, 5.46, 8.01], [10.6, 5.7, 5.57], [5.51, 9.93, 8.55], [7.21, 1.63, 3.28], [9.92, 5.09, 1.44], [4.18, 1.24, 2.51], [9.95, 4.46, 3.7], [0.84, 4.77, 4.11], [3.74, 9.19, 1.48], [0.88, 1.14, 10.1], [8.58, 4.29, 10.53]], "Si": [[10.79, 1.27, 4.56], [9.75, 8.8, 1.91], [8.89, 2.81, 11.08], [7.11, 9.95, 8.41], [5.02, 4.93, 8.28], [1.51, 10.65, 4.7], [8.65, 5.9, 10.64], [3.41, 9.15, 3.07], [8.66, 2.16, 6.63], [3.81, 7.49, 8.58], [8.27, 7.11, 7.82], [9.63, 10.77, 0.73], [11.08, 6.44, 6.89], [5.28, 9.15, 0.89], [10.85, 6.25, 0.82], [7.17, 9.25, 3.45], [4.07, 0.42, 3.9], [3.21, 2.12, 1.55], [8.5, 1.51, 2.32], [1.02, 3.35, 3.28], [1.86, 8.76, 7.18], [4.2, 4.48, 11.13], [4.52, 10.36, 9.79], [2.14, 0.3, 10.71], [1.95, 8.94, 10.2], [6.82, 0.74, 4.59], [6.23, 6.37, 0.85], [5.37, 7.03, 3.77]]}}, "density": {"method": "The volume that VASP's r²SCAN+rVV10 gave after the learned potential's quench.", "known_error": "It was 4% from the measured density (root mean square) in 45 oxide glasses and dense films.", "g_per_cm3": 2.13}, "thermal_conductivity": {"method": "Calculated by the harmonic theory of Allen and Feldman, in r²SCAN+rVV10 without spin, by our plane-wave PAW DFT code. That relaxed the cell's atoms again at its volume, to 0.003 eV/Å, and found its force constants by perturbation theory, at 500 eV and Γ. They were interpolated to 4×4×4 wavevectors, with the long-ranged forces of the Born charges. A mode's diffusivity sums its couplings to the others by the heat flux, and we gave that sum's delta function a Gaussian's standard deviation of 1.6 meV, which is four spacings of the lower half of the modes. The modes have Bose–Einstein statistics, and the structure is frozen at every temperature. Anharmonicity, the long free paths of sound waves, any electrons' heat and a film's interfaces are left out.", "known_error": "It usually reads low, and it failed its check on films. For about 55 bulk oxide glasses at room temperature, it gave a median 0.8 of the measured value, and 0.65 to 1.1 for eight in ten. About a quarter of those were measured as diffusivities, which we multiplied by our own heat capacities. For 19 oxide and nitride films the median was 0.8 too, but that range was 0.5 to 1.6, and it predicted the changes between one laboratory's films no better than assuming none. In–Zn and In–Ga–Zn oxides read 0.45 to 0.75, and no oxide of Hf or Zr could be checked. Other temperatures are nearly unchecked, and the cold values can be much lower still, as Si₃N₄'s was at 100 K.", "at_300_k_w_per_m_k": 0.76, "along_x_y_and_z_at_300_k_w_per_m_k": [0.728, 0.846, 0.706], "by_temperature_w_per_m_k": {"100 K": 0.373, "150 K": 0.52, "200 K": 0.625, "250 K": 0.702, "300 K": 0.76, "400 K": 0.841, "500 K": 0.892, "600 K": 0.926}}, "dielectric_response": {"method": "Perturbation theory in r²SCAN+rVV10 by our DFT code, on a shifted 2×2×2 mesh, with the ions' part from the harmonic modes at Γ. One soft mode can dominate that part in a cell.", "known_error": "These weren't themselves checked against measurements. In 356 oxide cells both constants were a median 2% above those of a method in VASP, whose static constant erred by about 25% against measured oxides. That one was 1.6 to 1.8 times too high for five of nine films with much La or Zr, and only 0.4 to 0.6 of the four highest measured constants, those of Nb₂O₅, SrTa₂O₆, LaLuO₃ and a bismuth borate.", "electronic_dielectric_constant": 2.19, "static_dielectric_constant": 3.73, "mean_born_charges_e": {"B": 2.07, "N": -1.63, "O": -1.58, "Si": 3.14}}, "notes_on_the_results": {"caution": ["In this cell, as last relaxed in r²SCAN+rVV10 by our DFT code, boron has only two neighbours within 2 Å at 1 of 8 sites. The learned potential's fast quench often leaves such atoms, which a real glass needn't have. In r²SCAN+rVV10, cells with them typically have a harmonic mode at 1,800 to 2,100 cm⁻¹, which cells without them lack."]}, "run_times": ["r²SCAN+rVV10 relaxation, perturbation theory with a field and Allen–Feldman sums in our DFT code (102 atoms): 522 s on 16 vCPUs (AMD EPYC)."]}